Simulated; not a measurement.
{"formula": "AgZn3Ga4", "space_group": "C2/m", "property": "relaxed structure and formation energy", "method": {"name": "r²SCAN", "program": "dft", "known_error": "On alloys and other crystals with few anions or none in our tests, it missed measured formation enthalpies by 0.05 eV per atom and volumes by 1.5% on average. Its competing phases and elements may have used any of our builds. Put on one zero, their energies agreed within 0.13 meV per atom in nine of ten, but about one magnetic run in fifty ended in another state."}, "notes": ["The hull is built from a list of measured and predicted phases of these elements, in the same method. Most of those were relaxed by a learned potential and then loosely by DFT, which in a few left the potential's cell as it was.", "In our tests the cohesive energies of 22 transition metals missed by 0.4 eV per atom on average, and a compound carries its elements' errors in proportion.", "The states at the Fermi level are averaged over about 0.1 eV.", "A label such as Zn1 counts that element's sites, in the structure's order.", "The formation energy is relative to fcc Ag, hcp Zn and α-Ga.", "Our list of phases has no other structure of this formula, so none was compared."], "structure": {"cell": {"a": 21.22, "b": 2.845, "c": 4.577, "beta": 104.28}, "sites": [["Ag", "2a", 0, 0, 0], ["Zn", "2d", 0, 0.5, 0.5], ["Zn", "4i", 0.3852, 0, 0.0534], ["Ga", "4i", 0.1166, 0, 0.4597], ["Ga", "4i", 0.2275, 0, 0.2277]], "relaxed_in": "r²SCAN", "before_relaxation": {"source": "a calculated one from the Alexandria database", "space_group": "C2/m", "cell": {"a": 20.173, "b": 2.846, "c": 4.947, "beta": 103.92}, "sites": [["Ag", "2a", 0, 0, 0], ["Zn", "2d", 0, 0.5, 0.5], ["Zn", "4i", 0.3798, 0, 0.0466], ["Ga", "4i", 0.1247, 0, 0.4707], ["Ga", "4i", 0.2423, 0, 0.2418]]}}, "values": {"formation_energy_eV_per_atom": 0.085, "energy_above_hull_meV_per_atom": 104, "cohesive_energy_eV_per_atom": 2.25, "band_gap_eV": 0.0, "states_at_fermi_level_per_eV_per_atom": 0.28, "unenhanced_sommerfeld_coefficient_mJ_per_K2_per_mol_of_atoms": 0.66, "density_g_per_cm3": 7.23, "volume_Å3_per_atom": 16.74, "magnetic_order": "none", "dimensions_of_bonding": 3, "is_polar": false, "nearest_neighbours_Å": {"Zn–Ga": 2.65, "Ag–Zn": 2.69}, "neighbours": {"Ag": "8 Zn (4 at 2.69 and 4 at 2.88 Å), 2 Ga at 2.82 Å and 2 Ag at 2.84 Å [cuboctahedron]", "Zn1": "4 Ag at 2.69 Å, 4 Zn (2 at 2.77 and 2 at 2.84 Å) and 4 Ga at 2.90 Å [cuboctahedron]", "Zn2": "6 Ga (2 at 2.65, 2 at 2.74 and 2 at 2.81 Å), 3 Zn (1 at 2.77 and 2 at 2.84 Å) and 2 Ag at 2.88 Å", "Ga1": "6 Zn (2 at 2.65, 2 at 2.74 and 2 at 2.90 Å), 3 Ga (1 at 2.81 and 2 at 2.84 Å) and 1 Ag at 2.82 Å", "Ga2": "2 Zn at 2.81 Å and 7 Ga at 2.81 to 2.87 Å"}, "lowest_mixture_of_other_formulas": [{"formula": "Ga", "share_of_atoms": 0.5}, {"formula": "AgZn2", "space_group": "Fd-3m", "share_of_atoms": 0.25, "formation_energy_eV_per_atom": -0.048, "structure_is_by_analogy": true}, {"formula": "AgZn5", "space_group": "P-62m", "share_of_atoms": 0.25, "formation_energy_eV_per_atom": -0.032, "structure_is_from": "OQMD"}], "energy_above_that_mixture_meV_per_atom": 104}, "notes_on_the_results": {"notes": ["DFT reaches this structure both by itself and after a learned potential has taken the relaxation's first steps. No distortion of lower symmetry was looked for, except any that an order of spins or orbitals brings, so the crystal may be unstable against one.", "No lower state came from starting with parallel spins."]}, "run_times": {"relaxation_and_ground_state": ["The learned potential PET-MAD, first guess at the structure, which DFT may not use (8 atoms): 18 s on 4 vCPUs (AMD EPYC).", "r²SCAN single point, 5 runs (8 atoms): from 11 s (240 k-points, light settings) to 18 s (240 k-points, spin-polarised, light settings) on 4 vCPUs (AMD EPYC), summing to 69 s.", "r²SCAN single point (8 atoms, 648 k-points): 9 s on 16 vCPUs (AMD EPYC).", "r²SCAN relaxation, 4 runs (8 atoms): from 9 s (320 k-points, 2 steps) to 35 s (360 k-points, 17 steps) on 16 vCPUs (AMD EPYC), summing to 1.7 min.", "r²SCAN relaxation (8 atoms, 120 k-points, 7 steps): 20 s on 4 vCPUs (AMD EPYC).", "r²SCAN single point with band energies (8 atoms, 405 k-points, bands at 414 k-points): 12 s on 16 vCPUs (AMD EPYC).", "Together these used 39 vCPU-minutes."]}}